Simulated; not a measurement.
{"formula": "CaAu2Al2", "space_group": "P4/nmm", "property": "Bader charges", "method": {"name": "r²SCAN, with Bader's analysis of the density", "program": "our DFT code", "known_error": "In our tests on over 100 crystals, our DFT code's and VASP's mean charges of an element differed by 0.01 e in the median, and by about 0.3 e at most, in perchlorates, where our DFT code's match a calculation with all the electrons."}, "notes": ["Sites are numbered by element in the order of the structure's list, and are given only where an element's atoms differ by 0.05 e or more.", "A Bader charge is not an oxidation state: in a salt it's usually smaller, and in an alloy it also counts how the atoms share the space.", "Our own script averages the atoms' charges, and gives any maximum of the density on a bond between two like atoms of a non-metal or metalloid to those atoms.", "Electrons between the atoms, as in an electride, count as an atom's unless the density has a maximum there.", "The values leave out spin–orbit coupling."], "values": {"mean_charges_e": {"Ca": 1.44, "Au": -2.36, "Al": 1.64}, "charges_of_unlike_sites_e": {"Au1": -1.77, "Au2": -2.95, "Al1": 1.6, "Al2": 1.67}, "mean_basin_volumes_Å3": {"Ca": 14.3, "Au": 33.8, "Al": 9.3}}, "structure": {"origin_choice": 2, "cell": {"a": 4.368, "c": 10.548}, "sites": [["Ca", "2c", 0.25, 0.25, 0.2493], ["Au", "2a", 0.75, 0.25, 0], ["Au", "2c", 0.25, 0.25, 0.6334], ["Al", "2b", 0.75, 0.25, 0.5], ["Al", "2c", 0.25, 0.25, 0.8712]], "relaxed_in": "r²SCAN", "starting_structure": "a calculated one from the Alexandria database"}, "ground_state": {"method": "r²SCAN", "program": "our DFT code", "energy_above_hull_meV_per_atom": 0, "magnetic_order": "none"}, "run_times": {"this_property": ["Our DFT code, r²SCAN single point with Bader charges (10 atoms, 432 k-points): 26 s on 4 vCPUs (AMD EPYC)."]}}